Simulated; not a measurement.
{"material": "Cu₃Se₂ on Ge(111)", "family": "metallic compounds on silicon and germanium", "design": {"semiconductor": "Ge", "face": "(111)", "contact": "Cu3Se2"}, "name": "Cu₃Se₂ on Ge(111)", "semiconductor": "Ge", "semiconductor_face": "(111)", "contact": "Cu3Se2", "contact_structure": "relaxed from COD 9009856", "contact_space_group": "P-42_1m", "spin": "none, so any magnetic order is left out", "terminating_element": null, "segregated_element": null, "method": "Periodic cells of alternating semiconductor and contact, each with two interfaces and its own orientation of the contact, which takes the strain. The learned potential PET-MAD chose each cell's endings and arrangement. Our DFT code then relaxed all but the semiconductor's middle in r²SCAN (with that build's own PAW datasets, at 480 eV). That build's own runs of the bulk crystals set its energies and levels against tables of the crystals' lattices, energies of formation and HSE06 band edges. Those tables and the comparison with measurements were made beforehand, with older builds of our DFT code. The potential searched each cell twice, on slabs with 6 and with 12 Å of the contact, and the first structure was kept unless the second was over 0.02 J/m² lower by that potential. A barrier joins r²SCAN's Fermi level to the bulk's HSE06 band edges through the electrostatic potential in that middle, with spin–orbit coupling in the valence edge. It and the interface energy are means of the cell's two interfaces. The interface energy is against the bulk semiconductor and the strained contact, whose strain energy is the learned potential's, at the chemical potentials given, which are in the middle of any range that is left free, and against the pure element for any added atoms. That with no reservoir has each cell at the potentials that favour it least, of those that the two crystals allow. A relaxation has settled once its forces are under 0.12 eV/Å and the next step promises under 0.03 eV, or once they are under 0.35 eV/Å and two steps have gained under 0.03 eV.", "check_against_measurements": {"summary": "This method failed its comparison with measurements on such contacts. Against published barriers of 12 compound contacts on Si and Ge, half of them sputtered nitrides and most with one reading, it was 0.30 eV off (root mean square). The difference between two contacts was 0.36 eV off, which is worse than the 0.26 eV of predicting none, and had the right sign in only 7 of 18 pairs that differ by 0.2 eV or more. Three of the nitrides, including the worst miss, had an amorphous layer at the interface, which the calculation lacks, but it fails without them too. SiGe and interface energies are unchecked. So these values are this method's, and aren't known to be a real contact's.", "properties": {}}, "known_limit": "In the comparison with measurements, six of the seven contacts on Ge whose electron barriers were calculated under 0.35 eV measure 0.49 to 0.60 eV. So a low calculated electron barrier on Ge, or a high one for holes, is probably not a real contact's.", "notes": ["every interface is clean and at 0 K; the search lets the outer 3 to 4 Å of each crystal mix, which for a reactive metal can take up most or all of the contact, as that may be only 11 Å thick", "the search is short and can miss the lowest arrangement, and the barriers have no image lowering or band bending", "the k-mesh is shifted to leave out the zone's centre, so states at a band's very edge aren't sampled; a negative barrier means that the Fermi level lies in the band, and its size is rough", "VASP supplied the band edges' small steps from the k-mesh to the true extrema, and the spin–orbit shift"], "caution": "Some of these results are doubtful; see the notes after them.", "electron_barrier_eV": 0.32, "hole_barrier_eV": 0.34, "hse06_band_gap_eV": 0.65, "interface_energy_J_per_m2": -0.0, "interface_energy_with_no_reservoir_J_per_m2": 0.12, "values_are": "means over the cells", "cells_without_a_result": 0, "barrier_standard_error_eV": 0.1, "barrier_standard_error_is": "from the 0.14 eV by which such a contact's cells usually scatter", "chemical_potentials_against_the_elements_eV": {"Ge": 0.0, "Cu": -0.16, "Se": -0.24}, "cells": [{"contact_face": "(111)", "contact_strains_percent": [6.2, -5.7], "area_angstrom2": 111.6, "formula": "Cu47Ge128Se40", "electron_barrier_eV": 0.35, "hole_barrier_eV": 0.31, "interface_energy_J_per_m2": -0.06, "rough_electron_barriers_at_the_semiconductors_upper_and_lower_faces_from_the_field_in_its_middle_eV": [0.28, 0.42], "k_mesh": [4, 2, 1], "largest_force_eV_per_angstrom": 0.05, "relaxation_settled": true, "thickest_mixed_layer_angstrom": 0.0, "contact_atoms": 87, "contact_atoms_over_3.6_angstrom_from_the_semiconductors": 70, "structure_from_the_learned_potential": {"lattice_angstrom": [[-8.027, 0.0, 0.0], [4.013, -13.902, 0.0], [0.618, 5.687, 41.068]], "species": ["Cu", "Se", "Se", "Se", "Se", "Se", "Cu", "Se", "Cu", "Cu", "Cu", "Cu", "Cu", "Cu", "Cu", "Cu", "Cu", "Se", "Se", "Se", "Se", "Se", "Se", "Se", "Se", "Ge", "Ge", "Ge", "Ge", "Ge", "Ge", "Ge", "Ge", "Ge", "Ge", "Ge", "Ge", "Ge", "Ge", "Ge", "Ge", "Ge", "Ge", "Ge", "Ge", "Ge", "Ge", "Ge", "Ge", "Ge", "Ge", "Ge", "Ge", "Ge", "Ge", "Ge", "Ge", "Ge", "Ge", "Ge", "Ge", "Ge", "Ge", "Ge", "Ge", "Ge", "Ge", "Ge", "Ge", "Ge", "Ge", "Ge", "Ge", "Ge", "Ge", "Ge", "Ge", "Ge", "Ge", "Ge", "Ge", "Ge", "Ge", "Ge", "Ge", "Ge", "Ge", "Ge", "Ge", "Ge", "Ge", "Ge", "Ge", "Ge", "Ge", "Ge", "Ge", "Ge", "Ge", "Ge", "Ge", "Ge", "Ge", "Ge", "Ge", "Ge", "Ge", "Ge", "Ge", "Ge", "Ge", "Ge", "Ge", "Ge", "Ge", "Ge", "Ge", "Ge", "Ge", "Ge", "Ge", "Ge", "Ge", "Ge", "Ge", "Ge", "Ge", "Ge", "Ge", "Ge", "Ge", "Ge", "Ge", "Ge", "Ge", "Ge", "Ge", "Ge", "Ge", "Ge", "Ge", "Ge", "Ge", "Ge", "Ge", "Ge", "Ge", "Ge", "Ge", "Ge", "Ge", "Ge", "Ge", "Se", "Se", "Se", "Se", "Se", "Se", "Se", "Se", "Cu", "Cu", "Cu", "Cu", "Cu", "Cu", "Cu", "Cu", "Cu", "Cu", "Cu", "Cu", "Se", "Se", "Se", "Se", "Se", "Se", "Se", "Se", "Cu", "Cu", "Cu", "Cu", "Cu", "Cu", "Cu", "Cu", "Cu", "Cu", "Cu", "Cu", "Se", "Se", "Se", "Se", "Se", "Se", "Se", "Se", "Cu", "Cu", "Cu", "Cu", "Cu", "Cu", "Cu", "Cu", "Cu", "Cu", "Cu", "Cu", "Se", "Se"], "cartesian_positions_angstrom": [[0.219, -0.147, -17.537], [-3.018, -1.79, -17.307], [-1.737, -12.874, -17.328], [-4.653, -9.501, -17.326], [2.025, -13.338, -17.252], [1.77, -5.978, -17.223], [-0.449, -6.826, -17.436], [-2.46, -5.656, -17.285], [-4.167, -7.218, -17.499], [-0.167, -9.277, -15.06], [0.235, -2.343, -14.969], [-2.098, -5.769, -14.906], [2.066, -12.785, -14.92], [-4.149, -9.24, -14.93], [-3.771, -2.27, -14.893], [-1.963, -12.742, -14.926], [-6.109, -5.808, -14.844], [-3.976, -11.575, -14.316], [-0.076, -4.624, -14.259], [0.056, -11.576, -14.34], [-5.832, -1.142, -14.273], [-4.093, -4.584, -14.3], [-2.125, -8.1, -14.3], [1.857, -8.134, -14.271], [-1.771, -1.182, -14.201], [-3.997, -11.585, -11.927], [0.021, -11.579, -11.948], [-5.952, -1.154, -11.892], [1.967, -8.118, -11.896], [-0.017, -4.631, -11.884], [-4.03, -4.613, -11.912], [-2.044, -8.111, -11.916], [-1.934, -1.168, -11.838], [-1.992, -10.431, -11.104], [2.019, -10.436, -11.092], [-0.035, -6.955, -11.083], [-3.956, 0.015, -11.084], [-7.961, 0.01, -11.07], [-6.03, -3.47, -11.075], [-4.046, -6.941, -11.103], [-2.016, -3.485, -11.053], [2.015, -10.431, -8.631], [-1.998, -10.426, -8.639], [-0.011, -6.954, -8.624], [-3.988, 0.008, -8.625], [-7.995, 0.007, -8.616], [-6.02, -3.474, -8.618], [-4.024, -6.95, -8.638], [-2.009, -3.481, -8.604], [0.006, -9.272, -7.79], [-4.008, -9.268, -7.794], [2.03, -12.743, -7.784], [-1.981, -12.737, -7.784], [-4.013, -2.311, -7.786], [-6.028, -5.794, -7.788], [0.002, -2.314, -7.785], [-2.017, -5.799, -7.784], [-0.0, -2.317, -5.325], [2.007, -12.744, -5.325], [-0.0, -9.268, -5.325], [-4.013, -2.317, -5.325], [-2.007, -12.744, -5.325], [-4.013, -9.268, -5.325], [-6.02, -5.793, -5.325], [-2.007, -5.793, -5.325], [-6.02, -1.158, -4.506], [-4.013, -11.585, -4.506], [2.007, -8.11, -4.506], [-2.007, -1.158, -4.506], [-0.0, -11.585, -4.506], [-2.007, -8.11, -4.506], [-4.013, -4.634, -4.506], [-0.0, -4.634, -4.506], [-6.02, -1.158, -2.048], [-4.013, -11.585, -2.048], [2.007, -8.11, -2.048], [-2.007, -1.158, -2.048], [-0.0, -11.585, -2.048], [-2.007, -8.11, -2.048], [-4.013, -4.634, -2.048], [-0.0, -4.634, -2.048], [-4.013, 0.0, -1.229], [-2.007, -10.427, -1.229], [-4.013, -6.951, -1.229], [0.0, 0.0, -1.229], [2.007, -10.427, -1.229], [0.0, -6.951, -1.229], [-2.007, -3.476, -1.229], [-6.02, -3.476, -1.229], [-4.013, -0.0, 1.229], [-2.007, -10.427, 1.229], [-4.013, -6.951, 1.229], [-0.0, -0.0, 1.229], [2.007, -10.427, 1.229], [-0.0, -6.951, 1.229], [-2.007, -3.476, 1.229], [-6.02, -3.476, 1.229], [2.007, -12.744, 2.048], [0.0, -9.268, 2.048], [-2.007, -5.793, 2.048], [-2.007, -12.744, 2.048], [-4.013, -9.268, 2.048], [-6.02, -5.793, 2.048], [0.0, -2.317, 2.048], [-4.013, -2.317, 2.048], [2.007, -12.744, 4.506], [-0.0, -9.268, 4.506], [-2.007, -5.793, 4.506], [-2.007, -12.744, 4.506], [-4.013, -9.268, 4.506], [-6.02, -5.793, 4.506], [-0.0, -2.317, 4.506], [-4.013, -2.317, 4.506], [-4.013, -11.585, 5.325], [2.007, -8.11, 5.325], [-0.0, -4.634, 5.325], [0.0, -11.585, 5.325], [-2.007, -8.11, 5.325], [-4.013, -4.634, 5.325], [-6.02, -1.158, 5.325], [-2.007, -1.158, 5.325], [-6.02, -1.16, 7.777], [-0.008, -4.646, 7.78], [-2.009, -1.152, 7.781], [-4.021, -4.644, 7.784], [-0.001, -11.577, 7.791], [-4.013, -11.573, 7.795], [1.996, -8.11, 7.794], [-2.02, -8.111, 7.796], [-2.013, -3.477, 8.591], [-6.032, -3.483, 8.593], [-8.022, 0.006, 8.604], [-4.019, 0.006, 8.612], [-0.014, -6.959, 8.637], [2.002, -10.42, 8.645], [-2.004, -10.422, 8.649], [-4.028, -6.956, 8.651], [-2.021, -3.466, 11.034], [-6.047, -3.472, 11.035], [-8.003, 0.006, 11.052], [-4.017, -0.003, 11.062], [-0.039, -6.957, 11.105], [1.997, -10.414, 11.112], [-1.993, -10.419, 11.119], [-4.046, -6.948, 11.124], [-4.034, -2.331, 11.841], [2.021, -12.757, 11.851], [-0.019, -2.31, 11.86], [-6.071, -5.774, 11.894], [-2.039, -5.762, 11.892], [-4.011, -9.274, 11.94], [-1.994, -12.743, 11.918], [0.002, -9.253, 11.99], [-4.119, -2.364, 14.2], [0.118, -2.302, 14.231], [2.042, -12.755, 14.248], [-2.068, -5.686, 14.282], [-6.136, -5.648, 14.307], [-4.012, -9.427, 14.366], [-1.987, -12.736, 14.315], [0.032, -9.272, 14.421], [-2.001, -1.37, 14.552], [-4.049, -0.014, 14.904], [-4.726, -7.344, 15.13], [-4.06, -4.632, 15.147], [-7.965, 0.02, 15.111], [-1.928, -10.479, 15.129], [-2.117, -7.885, 15.235], [-0.118, -4.543, 15.125], [1.952, -10.528, 15.245], [0.508, -7.251, 15.776], [-3.604, -6.47, 17.233], [2.472, -13.545, 17.386], [-3.632, -0.582, 17.263], [-5.634, -7.644, 17.401], [-7.318, -0.3, 17.404], [-1.419, -7.331, 17.526], [1.912, -11.172, 17.536], [-4.122, -4.162, 17.488], [-2.024, -10.799, 17.504], [-0.071, -3.982, 17.462], [-1.316, -13.011, 18.268], [0.637, -6.137, 18.307], [-2.541, -2.52, 18.266], [-4.583, -9.593, 18.407], [-3.882, -12.004, 18.369], [-1.99, -5.015, 18.448], [-0.021, -10.912, 18.978], [-6.069, -4.06, 18.928], [0.085, -2.062, 18.882], [-2.024, -9.034, 19.122], [-3.88, -0.822, 19.733], [1.986, -7.858, 19.858], [-5.747, -2.178, 20.397], [0.002, -9.026, 20.52], [-1.771, -1.895, 20.507], [-3.956, -8.965, 20.638], [-0.486, -12.622, 20.709], [1.41, -5.699, 20.722], [3.727, -12.433, 20.706], [-2.562, -5.365, 20.758], [-7.612, -0.8, 21.074], [-1.932, -7.642, 21.376], [-4.723, -4.295, 21.391], [1.006, -10.987, 21.641], [1.676, -13.49, 21.428], [-4.523, -6.813, 21.65], [-2.483, -12.66, 22.268], [-0.508, -5.45, 22.188], [-2.128, -3.446, 22.334], [-4.508, -10.725, 22.377], [-5.931, -2.528, 22.837], [-0.622, -9.411, 22.938], [0.035, -3.568, 23.625], [-2.511, -10.712, 23.781]]}, "structure_relaxed_in_r2scan": {"lattice_angstrom": [[-8.027, 0.0, 0.0], [4.013, -13.902, 0.0], [0.606, 5.652, 41.068]], "species": ["Cu", "Se", "Se", "Se", "Se", "Se", "Cu", "Se", "Cu", "Cu", "Cu", "Cu", "Cu", "Cu", "Cu", "Cu", "Cu", "Se", "Se", "Se", "Se", "Se", "Se", "Se", "Se", "Ge", "Ge", "Ge", "Ge", "Ge", "Ge", "Ge", "Ge", "Ge", "Ge", "Ge", "Ge", "Ge", "Ge", "Ge", "Ge", "Ge", "Ge", "Ge", "Ge", "Ge", "Ge", "Ge", "Ge", "Ge", "Ge", "Ge", "Ge", "Ge", "Ge", "Ge", "Ge", "Ge", "Ge", "Ge", "Ge", "Ge", "Ge", "Ge", "Ge", "Ge", "Ge", "Ge", "Ge", "Ge", "Ge", "Ge", "Ge", "Ge", "Ge", "Ge", "Ge", "Ge", "Ge", "Ge", "Ge", "Ge", "Ge", "Ge", "Ge", "Ge", "Ge", "Ge", "Ge", "Ge", "Ge", "Ge", "Ge", "Ge", "Ge", "Ge", "Ge", "Ge", "Ge", "Ge", "Ge", "Ge", "Ge", "Ge", "Ge", "Ge", "Ge", "Ge", "Ge", "Ge", "Ge", "Ge", "Ge", "Ge", "Ge", "Ge", "Ge", "Ge", "Ge", "Ge", "Ge", "Ge", "Ge", "Ge", "Ge", "Ge", "Ge", "Ge", "Ge", "Ge", "Ge", "Ge", "Ge", "Ge", "Ge", "Ge", "Ge", "Ge", "Ge", "Ge", "Ge", "Ge", "Ge", "Ge", "Ge", "Ge", "Ge", "Ge", "Ge", "Ge", "Ge", "Ge", "Ge", "Se", "Se", "Se", "Se", "Se", "Se", "Se", "Se", "Cu", "Cu", "Cu", "Cu", "Cu", "Cu", "Cu", "Cu", "Cu", "Cu", "Cu", "Cu", "Se", "Se", "Se", "Se", "Se", "Se", "Se", "Se", "Cu", "Cu", "Cu", "Cu", "Cu", "Cu", "Cu", "Cu", "Cu", "Cu", "Cu", "Cu", "Se", "Se", "Se", "Se", "Se", "Se", "Se", "Se", "Cu", "Cu", "Cu", "Cu", "Cu", "Cu", "Cu", "Cu", "Cu", "Cu", "Cu", "Cu", "Se", "Se"], "cartesian_positions_angstrom": [[0.187, -0.106, -17.587], [-3.033, -1.756, -17.332], [-1.765, -12.869, -17.306], [-4.604, -9.506, -17.326], [1.989, -13.318, -17.284], [1.782, -5.981, -17.229], [-0.442, -6.855, -17.458], [-2.442, -5.682, -17.302], [-4.173, -7.223, -17.527], [-0.178, -9.313, -15.038], [0.234, -2.364, -14.964], [-2.089, -5.773, -14.908], [2.077, -12.8, -14.92], [-4.16, -9.254, -14.909], [-3.779, -2.281, -14.855], [-1.955, -12.741, -14.89], [-6.101, -5.805, -14.85], [-3.976, -11.593, -14.304], [-0.068, -4.646, -14.256], [0.069, -11.601, -14.317], [-5.838, -1.153, -14.27], [-4.086, -4.604, -14.286], [-2.125, -8.11, -14.296], [1.853, -8.144, -14.272], [-1.77, -1.199, -14.209], [-4.003, -11.581, -11.909], [0.02, -11.578, -11.92], [-5.966, -1.155, -11.88], [1.97, -8.115, -11.888], [-0.021, -4.632, -11.869], [-4.033, -4.614, -11.892], [-2.04, -8.11, -11.906], [-1.943, -1.169, -11.835], [-1.995, -10.43, -11.095], [2.016, -10.431, -11.078], [-0.031, -6.955, -11.076], [-3.966, 0.01, -11.078], [-7.974, 0.011, -11.065], [-6.034, -3.471, -11.066], [-4.041, -6.943, -11.097], [-2.018, -3.484, -11.044], [2.014, -10.433, -8.616], [-1.999, -10.43, -8.627], [-0.013, -6.957, -8.614], [-3.991, 0.002, -8.614], [-7.999, 0.003, -8.606], [-6.025, -3.478, -8.607], [-4.027, -6.953, -8.628], [-2.013, -3.484, -8.593], [0.004, -9.273, -7.789], [-4.008, -9.269, -7.794], [2.026, -12.745, -7.785], [-1.984, -12.741, -7.784], [-4.017, -2.316, -7.785], [-6.03, -5.796, -7.789], [-0.002, -2.316, -7.784], [-2.018, -5.801, -7.784], [0.0, -2.317, -5.325], [2.007, -12.744, -5.325], [0.0, -9.268, -5.325], [-4.013, -2.317, -5.325], [-2.007, -12.744, -5.325], [-4.013, -9.268, -5.325], [-6.02, -5.793, -5.325], [-2.007, -5.793, -5.325], [-6.02, -1.158, -4.506], [-4.013, -11.585, -4.506], [2.007, -8.11, -4.506], [-2.007, -1.158, -4.506], [0.0, -11.585, -4.506], [-2.007, -8.11, -4.506], [-4.013, -4.634, -4.506], [0.0, -4.634, -4.506], [-6.02, -1.158, -2.048], [-4.013, -11.585, -2.048], [2.007, -8.11, -2.048], [-2.007, -1.158, -2.048], [0.0, -11.585, -2.048], [-2.007, -8.11, -2.048], [-4.013, -4.634, -2.048], [0.0, -4.634, -2.048], [-4.013, 0.0, -1.229], [-2.007, -10.427, -1.229], [-4.013, -6.951, -1.229], [0.0, 0.0, -1.229], [2.007, -10.427, -1.229], [0.0, -6.951, -1.229], [-2.007, -3.476, -1.229], [-6.02, -3.476, -1.229], [-4.013, 0.0, 1.229], [-2.007, -10.427, 1.229], [-4.013, -6.951, 1.229], [0.0, 0.0, 1.229], [2.007, -10.427, 1.229], [0.0, -6.951, 1.229], [-2.007, -3.476, 1.229], [-6.02, -3.476, 1.229], [2.007, -12.744, 2.048], [0.0, -9.268, 2.048], [-2.007, -5.793, 2.048], [-2.007, -12.744, 2.048], [-4.013, -9.268, 2.048], [-6.02, -5.793, 2.048], [0.0, -2.317, 2.048], [-4.013, -2.317, 2.048], [2.007, -12.744, 4.506], [0.0, -9.268, 4.506], [-2.007, -5.793, 4.506], [-2.007, -12.744, 4.506], [-4.013, -9.268, 4.506], [-6.02, -5.793, 4.506], [0.0, -2.317, 4.506], [-4.013, -2.317, 4.506], [-4.013, -11.585, 5.325], [2.007, -8.11, 5.325], [0.0, -4.634, 5.325], [0.0, -11.585, 5.325], [-2.007, -8.11, 5.325], [-4.013, -4.634, 5.325], [-6.02, -1.158, 5.325], [-2.007, -1.158, 5.325], [-6.021, -1.156, 7.777], [-0.009, -4.643, 7.778], [-2.008, -1.151, 7.782], [-4.019, -4.642, 7.786], [-0.003, -11.577, 7.791], [-4.013, -11.573, 7.796], [1.996, -8.107, 7.795], [-2.019, -8.11, 7.796], [-2.01, -3.472, 8.587], [-6.031, -3.478, 8.579], [-8.022, 0.009, 8.598], [-4.018, 0.007, 8.604], [-0.015, -6.956, 8.627], [2.0, -10.418, 8.633], [-2.003, -10.419, 8.639], [-4.027, -6.955, 8.642], [-2.014, -3.463, 11.034], [-6.043, -3.474, 11.024], [-8.008, 0.008, 11.052], [-4.021, -0.002, 11.06], [-0.038, -6.954, 11.1], [1.995, -10.415, 11.107], [-1.994, -10.421, 11.116], [-4.038, -6.952, 11.124], [-4.032, -2.332, 11.827], [2.015, -12.757, 11.846], [-0.011, -2.308, 11.852], [-6.066, -5.776, 11.874], [-2.035, -5.758, 11.887], [-4.011, -9.282, 11.93], [-1.998, -12.742, 11.911], [-0.0, -9.253, 11.974], [-4.132, -2.364, 14.201], [0.133, -2.291, 14.238], [2.037, -12.782, 14.263], [-2.062, -5.677, 14.29], [-6.138, -5.643, 14.296], [-4.04, -9.431, 14.369], [-1.99, -12.731, 14.32], [0.032, -9.276, 14.426], [-2.006, -1.408, 14.548], [-4.061, -0.034, 14.916], [-4.659, -7.298, 15.106], [-4.067, -4.624, 15.142], [-7.971, 0.012, 15.113], [-1.952, -10.457, 15.12], [-2.086, -7.891, 15.222], [-0.11, -4.528, 15.137], [1.927, -10.565, 15.247], [0.501, -7.232, 15.764], [-3.621, -6.459, 17.234], [2.467, -13.536, 17.385], [-3.636, -0.564, 17.272], [-5.639, -7.653, 17.37], [-7.329, -0.277, 17.424], [-1.432, -7.298, 17.53], [1.911, -11.161, 17.551], [-4.144, -4.147, 17.494], [-2.023, -10.776, 17.506], [-0.062, -3.973, 17.476], [-1.299, -12.973, 18.239], [0.69, -6.117, 18.265], [-2.559, -2.522, 18.268], [-4.57, -9.596, 18.397], [-3.866, -11.99, 18.379], [-1.986, -4.998, 18.417], [-0.049, -10.902, 18.995], [-6.089, -4.034, 18.96], [0.098, -2.058, 18.901], [-1.992, -8.999, 19.121], [-3.902, -0.825, 19.732], [1.985, -7.876, 19.826], [-5.756, -2.169, 20.427], [0.006, -9.027, 20.536], [-1.791, -1.892, 20.504], [-3.941, -8.945, 20.623], [-0.472, -12.622, 20.704], [1.408, -5.71, 20.705], [3.759, -12.41, 20.712], [-2.535, -5.339, 20.748], [-7.65, -0.785, 21.068], [-1.927, -7.612, 21.371], [-4.738, -4.32, 21.376], [1.024, -11.019, 21.614], [1.702, -13.492, 21.394], [-4.503, -6.796, 21.584], [-2.465, -12.69, 22.263], [-0.508, -5.513, 22.195], [-2.103, -3.441, 22.342], [-4.508, -10.663, 22.357], [-5.918, -2.586, 22.899], [-0.648, -9.434, 22.959], [0.077, -3.636, 23.636], [-2.542, -10.723, 23.77]]}}, {"contact_face": "(111)", "contact_strains_percent": [6.2, -5.7], "area_angstrom2": 111.6, "formula": "Cu51Ge128Se40", "electron_barrier_eV": 0.28, "hole_barrier_eV": 0.37, "interface_energy_J_per_m2": 0.05, "k_mesh": [4, 2, 1], "largest_force_eV_per_angstrom": 0.043, "relaxation_settled": true, "thickest_mixed_layer_angstrom": 0.0, "contact_atoms": 91, "contact_atoms_over_3.6_angstrom_from_the_semiconductors": 74, "structure_from_the_learned_potential": {"lattice_angstrom": [[-8.027, 0.0, 0.0], [4.013, -13.902, 0.0], [-0.388, -1.329, 41.207]], "species": ["Cu", "Cu", "Cu", "Cu", "Cu", "Cu", "Cu", "Cu", "Cu", "Cu", "Cu", "Cu", "Cu", "Cu", "Cu", "Se", "Se", "Se", "Se", "Se", "Se", "Se", "Se", "Ge", "Ge", "Ge", "Ge", "Ge", "Ge", "Ge", "Ge", "Ge", "Ge", "Ge", "Ge", "Ge", "Ge", "Ge", "Ge", "Ge", "Ge", "Ge", "Ge", "Ge", "Ge", "Ge", "Ge", "Ge", "Ge", "Ge", "Ge", "Ge", "Ge", "Ge", "Ge", "Ge", "Ge", "Ge", "Ge", "Ge", "Ge", "Ge", "Ge", "Ge", "Ge", "Ge", "Ge", "Ge", "Ge", "Ge", "Ge", "Ge", "Ge", "Ge", "Ge", "Ge", "Ge", "Ge", "Ge", "Ge", "Ge", "Ge", "Ge", "Ge", "Ge", "Ge", "Ge", "Ge", "Ge", "Ge", "Ge", "Ge", "Ge", "Ge", "Ge", "Ge", "Ge", "Ge", "Ge", "Ge", "Ge", "Ge", "Ge", "Ge", "Ge", "Ge", "Ge", "Ge", "Ge", "Ge", "Ge", "Ge", "Ge", "Ge", "Ge", "Ge", "Ge", "Ge", "Ge", "Ge", "Ge", "Ge", "Ge", "Ge", "Ge", "Ge", "Ge", "Ge", "Ge", "Ge", "Ge", "Ge", "Ge", "Ge", "Ge", "Ge", "Ge", "Ge", "Ge", "Ge", "Ge", "Ge", "Ge", "Ge", "Ge", "Ge", "Ge", "Ge", "Ge", "Ge", "Ge", "Se", "Se", "Se", "Se", "Se", "Se", "Se", "Se", "Cu", "Cu", "Cu", "Cu", "Cu", "Cu", "Cu", "Cu", "Cu", "Cu", "Cu", "Cu", "Se", "Se", "Se", "Se", "Se", "Se", "Se", "Se", "Cu", "Cu", "Cu", "Cu", "Cu", "Cu", "Cu", "Cu", "Cu", "Cu", "Cu", "Cu", "Se", "Se", "Se", "Se", "Se", "Se", "Se", "Se", "Cu", "Cu", "Cu", "Cu", "Cu", "Cu", "Cu", "Cu", "Cu", "Cu", "Cu", "Cu", "Se", "Se", "Se", "Se", "Se", "Se", "Se", "Se"], "cartesian_positions_angstrom": [[0.179, -1.68, -18.12], [1.386, -12.134, -17.705], [-3.876, -4.325, -16.867], [-2.773, -12.424, -17.052], [-1.315, -5.488, -17.019], [-5.295, -6.207, -15.906], [-3.754, -8.384, -15.798], [0.009, -9.229, -15.211], [-5.826, -3.463, -15.148], [-0.072, -0.09, -14.986], [-0.085, -13.947, -15.017], [0.164, -6.703, -15.129], [-2.026, -3.484, -15.079], [-2.229, -10.359, -14.948], [1.962, -10.605, -14.659], [2.157, -8.171, -14.378], [-6.08, -1.184, -14.331], [0.074, -4.469, -14.329], [-2.11, -1.176, -14.322], [-1.851, -7.973, -14.322], [-3.963, -4.739, -14.299], [-0.153, -11.628, -14.255], [-4.052, -11.689, -14.213], [-6.048, -1.153, -11.94], [-2.045, -1.161, -11.934], [2.095, -8.103, -11.93], [0.011, -4.602, -11.939], [-1.926, -8.111, -11.905], [-4.026, -4.61, -11.892], [-0.022, -11.588, -11.856], [-4.012, -11.608, -11.825], [0.074, -6.928, -11.123], [-2.007, -3.467, -11.094], [2.005, -10.418, -11.08], [-3.941, -6.935, -11.097], [-4.04, -0.015, -11.081], [-6.028, -3.453, -11.075], [-0.029, -0.034, -11.072], [-2.01, -10.417, -11.047], [0.031, -6.945, -8.648], [-2.002, -3.48, -8.632], [2.007, -10.423, -8.619], [-3.991, -6.955, -8.631], [-4.019, -0.005, -8.623], [-6.017, -3.472, -8.618], [-0.006, -0.013, -8.617], [-2.003, -10.422, -8.597], [-1.986, -5.796, -7.795], [-5.997, -5.792, -7.791], [2.003, -12.747, -7.789], [-4.008, -2.32, -7.786], [0.008, -9.258, -7.786], [-2.011, -12.75, -7.786], [-4.012, -9.265, -7.782], [-0.001, -2.324, -7.781], [-0.0, -2.317, -5.325], [2.007, -12.744, -5.325], [-0.0, -9.268, -5.325], [-4.013, -2.317, -5.325], [-2.007, -12.744, -5.325], [-4.013, -9.268, -5.325], [-6.02, -5.793, -5.325], [-2.007, -5.793, -5.325], [-6.02, -1.158, -4.506], [-4.013, -11.585, -4.506], [2.007, -8.11, -4.506], [-2.007, -1.158, -4.506], [-0.0, -11.585, -4.506], [-2.007, -8.11, -4.506], [-4.013, -4.634, -4.506], [-0.0, -4.634, -4.506], [-6.02, -1.158, -2.048], [-4.013, -11.585, -2.048], [2.007, -8.11, -2.048], [-2.007, -1.158, -2.048], [-0.0, -11.585, -2.048], [-2.007, -8.11, -2.048], [-4.013, -4.634, -2.048], [-0.0, -4.634, -2.048], [-4.013, 0.0, -1.229], [-2.007, -10.427, -1.229], [-4.013, -6.951, -1.229], [0.0, 0.0, -1.229], [2.007, -10.427, -1.229], [0.0, -6.951, -1.229], [-2.007, -3.476, -1.229], [-6.02, -3.476, -1.229], [-4.013, -0.0, 1.229], [-2.007, -10.427, 1.229], [-4.013, -6.951, 1.229], [-0.0, -0.0, 1.229], [2.007, -10.427, 1.229], [-0.0, -6.951, 1.229], [-2.007, -3.476, 1.229], [-6.02, -3.476, 1.229], [2.007, -12.744, 2.048], [0.0, -9.268, 2.048], [-2.007, -5.793, 2.048], [-2.007, -12.744, 2.048], [-4.013, -9.268, 2.048], [-6.02, -5.793, 2.048], [0.0, -2.317, 2.048], [-4.013, -2.317, 2.048], [2.007, -12.744, 4.506], [-0.0, -9.268, 4.506], [-2.007, -5.793, 4.506], [-2.007, -12.744, 4.506], [-4.013, -9.268, 4.506], [-6.02, -5.793, 4.506], [-0.0, -2.317, 4.506], [-4.013, -2.317, 4.506], [-4.013, -11.585, 5.325], [2.007, -8.11, 5.325], [-0.0, -4.634, 5.325], [0.0, -11.585, 5.325], [-2.007, -8.11, 5.325], [-4.013, -4.634, 5.325], [-6.02, -1.158, 5.325], [-2.007, -1.158, 5.325], [2.002, -8.122, 7.778], [-4.007, -4.62, 7.78], [-2.01, -8.124, 7.779], [0.003, -4.63, 7.781], [-0.018, -11.595, 7.791], [-4.028, -11.593, 7.793], [-2.01, -1.139, 7.798], [-6.028, -1.147, 7.8], [-4.016, -6.948, 8.571], [-0.003, -6.956, 8.593], [-1.997, -3.458, 8.612], [-6.019, -3.468, 8.616], [1.986, -10.441, 8.627], [-2.024, -10.441, 8.631], [-4.024, 0.003, 8.666], [-4.02, -13.896, 8.669], [-4.014, -6.926, 11.003], [-0.001, -6.95, 11.038], [-1.969, -3.447, 11.064], [-6.01, -3.47, 11.069], [1.956, -10.433, 11.088], [-2.066, -10.448, 11.092], [-4.046, 0.002, 11.144], [-0.032, 0.001, 11.151], [-2.002, -5.772, 11.816], [-4.073, -9.233, 11.829], [-6.014, -5.795, 11.85], [-0.06, -9.266, 11.862], [-3.994, -2.34, 11.902], [1.969, -12.731, 11.979], [0.036, -2.321, 11.957], [-2.047, -12.748, 11.995], [-2.067, -5.706, 14.182], [-4.016, -9.191, 14.202], [-5.856, -5.811, 14.216], [-0.108, -9.241, 14.262], [-3.998, -2.463, 14.29], [0.013, -2.353, 14.347], [1.959, -12.843, 14.41], [-1.972, -12.67, 14.419], [0.028, -6.665, 14.61], [-2.078, -7.992, 14.956], [1.988, -8.176, 15.031], [-1.973, -3.48, 15.135], [0.084, -11.49, 15.157], [-4.078, -0.241, 15.172], [-6.064, -3.535, 15.052], [2.608, -10.703, 15.395], [-6.573, -0.887, 15.685], [-3.966, -12.677, 15.797], [-2.555, -1.655, 16.99], [-4.704, -8.655, 17.223], [-2.677, -7.534, 17.26], [-0.549, -0.502, 17.37], [1.138, -7.776, 17.34], [-4.694, -0.735, 17.496], [-4.096, -10.946, 17.542], [-1.996, -3.928, 17.461], [-0.165, -11.175, 17.534], [-6.0, -4.181, 17.399], [-0.882, -8.918, 18.228], [-6.745, -1.974, 18.082], [-3.677, -5.507, 18.181], [2.3, -12.4, 18.501], [1.633, -9.956, 18.464], [-4.144, -3.008, 18.364], [-2.118, -11.005, 19.034], [-0.007, -4.038, 18.828], [-6.291, -6.064, 18.888], [-0.222, -12.939, 19.162], [-2.32, -7.215, 19.671], [-0.193, -0.241, 19.762], [-0.384, -5.945, 20.309], [-2.298, -12.897, 20.535], [-4.423, -6.144, 20.479], [1.72, -13.107, 20.724], [-1.642, -9.272, 20.704], [0.489, -2.381, 20.617], [2.306, -9.609, 20.727], [-3.643, -2.636, 20.679], [1.503, -7.329, 21.162], [-4.384, -0.38, 21.403], [-1.497, -3.899, 21.086], [-3.331, -10.798, 21.514], [-3.822, -8.287, 21.463], [-1.667, -1.404, 21.537], [0.345, -9.445, 22.128], [-5.658, -2.457, 22.202], [-4.021, -4.471, 22.148], [2.237, -11.402, 22.386], [0.036, -5.581, 22.657], [-1.624, -12.354, 22.796], [-6.2, -4.322, 23.646], [0.202, -11.212, 23.767], [-2.134, -4.506, 23.705], [-3.801, -11.48, 23.806], [0.459, -7.689, 23.742], [-5.053, -0.832, 23.87], [-3.75, -7.954, 23.831], [-1.153, -1.002, 23.94]]}, "structure_relaxed_in_r2scan": {"lattice_angstrom": [[-8.027, 0.0, 0.0], [4.013, -13.902, 0.0], [-0.402, -1.317, 41.202]], "species": ["Cu", "Cu", "Cu", "Cu", "Cu", "Cu", "Cu", "Cu", "Cu", "Cu", "Cu", "Cu", "Cu", "Cu", "Cu", "Se", "Se", "Se", "Se", "Se", "Se", "Se", "Se", "Ge", "Ge", "Ge", "Ge", "Ge", "Ge", "Ge", "Ge", "Ge", "Ge", "Ge", "Ge", "Ge", "Ge", "Ge", "Ge", "Ge", "Ge", "Ge", "Ge", "Ge", "Ge", "Ge", "Ge", "Ge", "Ge", "Ge", "Ge", "Ge", "Ge", "Ge", "Ge", "Ge", "Ge", "Ge", "Ge", "Ge", "Ge", "Ge", "Ge", "Ge", "Ge", "Ge", "Ge", "Ge", "Ge", "Ge", "Ge", "Ge", "Ge", "Ge", "Ge", "Ge", "Ge", "Ge", "Ge", "Ge", "Ge", "Ge", "Ge", "Ge", "Ge", "Ge", "Ge", "Ge", "Ge", "Ge", "Ge", "Ge", "Ge", "Ge", "Ge", "Ge", "Ge", "Ge", "Ge", "Ge", "Ge", "Ge", "Ge", "Ge", "Ge", "Ge", "Ge", "Ge", "Ge", "Ge", "Ge", "Ge", "Ge", "Ge", "Ge", "Ge", "Ge", "Ge", "Ge", "Ge", "Ge", "Ge", "Ge", "Ge", "Ge", "Ge", "Ge", "Ge", "Ge", "Ge", "Ge", "Ge", "Ge", "Ge", "Ge", "Ge", "Ge", "Ge", "Ge", "Ge", "Ge", "Ge", "Ge", "Ge", "Ge", "Ge", "Ge", "Ge", "Ge", "Ge", "Ge", "Se", "Se", "Se", "Se", "Se", "Se", "Se", "Se", "Cu", "Cu", "Cu", "Cu", "Cu", "Cu", "Cu", "Cu", "Cu", "Cu", "Cu", "Cu", "Se", "Se", "Se", "Se", "Se", "Se", "Se", "Se", "Cu", "Cu", "Cu", "Cu", "Cu", "Cu", "Cu", "Cu", "Cu", "Cu", "Cu", "Cu", "Se", "Se", "Se", "Se", "Se", "Se", "Se", "Se", "Cu", "Cu", "Cu", "Cu", "Cu", "Cu", "Cu", "Cu", "Cu", "Cu", "Cu", "Cu", "Se", "Se", "Se", "Se", "Se", "Se", "Se", "Se"], "cartesian_positions_angstrom": [[0.144, -1.697, -18.096], [1.368, -12.106, -17.701], [-3.904, -4.354, -16.894], [-2.791, -12.42, -17.009], [-1.31, -5.515, -17.025], [-5.29, -6.192, -15.863], [-3.788, -8.402, -15.811], [0.017, -9.239, -15.173], [-5.812, -3.484, -15.163], [-0.067, -0.108, -14.989], [-0.079, -13.944, -15.009], [0.148, -6.718, -15.129], [-2.015, -3.497, -15.072], [-2.234, -10.374, -14.984], [1.971, -10.624, -14.714], [2.151, -8.174, -14.375], [-6.072, -1.195, -14.329], [0.077, -4.486, -14.325], [-2.11, -1.183, -14.312], [-1.87, -7.998, -14.34], [-3.951, -4.72, -14.285], [-0.153, -11.626, -14.258], [-4.051, -11.707, -14.236], [-6.043, -1.156, -11.924], [-2.042, -1.16, -11.914], [2.087, -8.103, -11.908], [0.015, -4.605, -11.918], [-1.941, -8.116, -11.903], [-4.024, -4.611, -11.865], [-0.019, -11.584, -11.845], [-4.019, -11.61, -11.827], [0.057, -6.935, -11.117], [-2.001, -3.469, -11.081], [2.006, -10.419, -11.073], [-3.95, -6.934, -11.083], [-4.037, -0.012, -11.073], [-6.026, -3.456, -11.059], [-0.023, -0.031, -11.065], [-2.017, -10.421, -11.053], [0.025, -6.948, -8.638], [-2.001, -3.48, -8.619], [2.002, -10.425, -8.608], [-3.994, -6.957, -8.616], [-4.02, -0.005, -8.613], [-6.016, -3.472, -8.605], [-0.006, -0.013, -8.608], [-2.008, -10.424, -8.596], [-1.988, -5.796, -7.794], [-6.003, -5.792, -7.791], [2.002, -12.748, -7.79], [-4.006, -2.319, -7.785], [0.002, -9.259, -7.787], [-2.012, -12.748, -7.787], [-4.016, -9.267, -7.782], [0.0, -2.323, -7.779], [0.0, -2.317, -5.325], [2.007, -12.744, -5.325], [0.0, -9.268, -5.325], [-4.013, -2.317, -5.325], [-2.007, -12.744, -5.325], [-4.013, -9.268, -5.325], [-6.02, -5.793, -5.325], [-2.007, -5.793, -5.325], [-6.02, -1.158, -4.506], [-4.013, -11.585, -4.506], [2.007, -8.11, -4.506], [-2.007, -1.158, -4.506], [0.0, -11.585, -4.506], [-2.007, -8.11, -4.506], [-4.013, -4.634, -4.506], [0.0, -4.634, -4.506], [-6.02, -1.158, -2.048], [-4.013, -11.585, -2.048], [2.007, -8.11, -2.048], [-2.007, -1.158, -2.048], [0.0, -11.585, -2.048], [-2.007, -8.11, -2.048], [-4.013, -4.634, -2.048], [0.0, -4.634, -2.048], [-4.013, 0.0, -1.229], [-2.007, -10.427, -1.229], [-4.013, -6.951, -1.229], [0.0, 0.0, -1.229], [2.007, -10.427, -1.229], [0.0, -6.951, -1.229], [-2.007, -3.476, -1.229], [-6.02, -3.476, -1.229], [-4.013, 0.0, 1.229], [-2.007, -10.427, 1.229], [-4.013, -6.951, 1.229], [0.0, 0.0, 1.229], [2.007, -10.427, 1.229], [0.0, -6.951, 1.229], [-2.007, -3.476, 1.229], [-6.02, -3.476, 1.229], [2.007, -12.744, 2.048], [0.0, -9.268, 2.048], [-2.007, -5.793, 2.048], [-2.007, -12.744, 2.048], [-4.013, -9.268, 2.048], [-6.02, -5.793, 2.048], [0.0, -2.317, 2.048], [-4.013, -2.317, 2.048], [2.007, -12.744, 4.506], [0.0, -9.268, 4.506], [-2.007, -5.793, 4.506], [-2.007, -12.744, 4.506], [-4.013, -9.268, 4.506], [-6.02, -5.793, 4.506], [0.0, -2.317, 4.506], [-4.013, -2.317, 4.506], [-4.013, -11.585, 5.325], [2.007, -8.11, 5.325], [0.0, -4.634, 5.325], [0.0, -11.585, 5.325], [-2.007, -8.11, 5.325], [-4.013, -4.634, 5.325], [-6.02, -1.158, 5.325], [-2.007, -1.158, 5.325], [2.005, -8.116, 7.78], [-4.009, -4.621, 7.779], [-2.006, -8.118, 7.78], [0.001, -4.63, 7.78], [-0.013, -11.591, 7.79], [-4.025, -11.589, 7.792], [-2.012, -1.141, 7.795], [-6.029, -1.147, 7.799], [-4.012, -6.944, 8.568], [0.001, -6.951, 8.59], [-1.998, -3.457, 8.601], [-6.022, -3.468, 8.603], [1.991, -10.434, 8.618], [-2.02, -10.436, 8.618], [-4.023, 0.006, 8.651], [-4.021, -13.894, 8.652], [-4.008, -6.935, 11.006], [0.002, -6.948, 11.044], [-1.981, -3.454, 11.055], [-6.011, -3.479, 11.058], [1.971, -10.431, 11.087], [-2.053, -10.448, 11.087], [-4.04, -0.0, 11.137], [-0.031, -0.01, 11.138], [-2.0, -5.777, 11.819], [-4.055, -9.237, 11.834], [-6.007, -5.803, 11.849], [-0.05, -9.267, 11.856], [-4.001, -2.345, 11.89], [1.975, -12.733, 11.96], [0.03, -2.336, 11.935], [-2.045, -12.756, 11.972], [-2.062, -5.708, 14.199], [-4.0, -9.189, 14.224], [-5.83, -5.807, 14.228], [-0.098, -9.226, 14.267], [-3.993, -2.456, 14.298], [0.013, -2.382, 14.337], [1.957, -12.825, 14.41], [-1.972, -12.699, 14.416], [0.047, -6.633, 14.598], [-2.066, -7.987, 14.982], [1.998, -8.17, 15.031], [-1.976, -3.487, 15.128], [0.056, -11.493, 15.167], [-4.059, -0.223, 15.172], [-6.053, -3.53, 15.066], [2.591, -10.691, 15.378], [-6.565, -0.907, 15.674], [-3.961, -12.669, 15.811], [-2.555, -1.638, 16.945], [-4.708, -8.654, 17.22], [-2.686, -7.533, 17.269], [-0.537, -0.517, 17.355], [1.142, -7.791, 17.367], [-4.684, -0.739, 17.497], [-4.099, -10.946, 17.556], [-1.988, -3.913, 17.471], [-0.179, -11.183, 17.546], [-5.971, -4.195, 17.408], [-0.898, -8.948, 18.203], [-6.748, -2.004, 18.072], [-3.676, -5.484, 18.186], [2.32, -12.413, 18.496], [1.646, -9.989, 18.437], [-4.141, -3.002, 18.355], [-2.108, -11.006, 19.056], [0.021, -4.045, 18.828], [-6.288, -6.067, 18.905], [-0.256, -12.954, 19.164], [-2.305, -7.189, 19.669], [-0.188, -0.223, 19.748], [-0.374, -5.935, 20.311], [-2.316, -12.886, 20.557], [-4.417, -6.151, 20.497], [1.711, -13.113, 20.72], [-1.636, -9.259, 20.692], [0.509, -2.362, 20.589], [2.308, -9.631, 20.73], [-3.637, -2.636, 20.688], [1.521, -7.348, 21.167], [-4.383, -0.389, 21.394], [-1.458, -3.873, 21.061], [-3.303, -10.766, 21.51], [-3.835, -8.302, 21.445], [-1.66, -1.413, 21.495], [0.37, -9.412, 22.128], [-5.67, -2.43, 22.201], [-4.048, -4.452, 22.149], [2.202, -11.423, 22.382], [-0.007, -5.543, 22.687], [-1.626, -12.381, 22.833], [-6.203, -4.305, 23.624], [0.183, -11.175, 23.766], [-2.153, -4.52, 23.719], [-3.815, -11.47, 23.783], [0.457, -7.662, 23.738], [-5.079, -0.804, 23.877], [-3.761, -7.95, 23.83], [-1.175, -0.985, 23.92]]}}], "notes_on_the_results": {"notes": ["a negative interface energy may mean that the two crystals gain by reacting, or may come from where a free chemical potential was put in its range. The barrier is that of the arrangements found, and another search could give a different one", "the search could add or remove atoms at the chemical potentials given, as if from a reservoir, and the interface energy includes what that gained; had the two crystals been their only source, with pure elements left over, the same cells would give 0.12 J/m², or less if those elements reacted in turn"]}, "run_times": ["structure search with the learned potential PET-MAD, 3 runs (218 to 219 atoms): 969 to 1,490 s each on 16 vCPUs (AMD EPYC).", "structure search with the learned potential PET-MAD, 2 runs (215 to 219 atoms): 897 to 1,004 s each on 16 vCPUs (Intel Xeon).", "r²SCAN relaxation of a contact's cell in our DFT code, 2 runs (215 to 219 atoms): 177 to 244 s each on 32 vCPUs (AMD EPYC, Intel Xeon).", "r²SCAN single point of a contact's cell in our DFT code, 2 runs (215 to 219 atoms): 86 to 189 s each on 60 vCPUs (AMD EPYC, Intel Xeon).", "r²SCAN single point of the bulk semiconductor in our DFT code (2 atoms): 5 s on 16 vCPUs (Intel Xeon).", "r²SCAN single points of the bulk references in our DFT code (2 atoms): 3 s on 16 vCPUs (AMD EPYC).", "r²SCAN single points of the bulk references in our DFT code, 3 runs (1 to 10 atoms): 4 to 68 s each on 8 vCPUs (AMD EPYC, Intel Xeon)."]}